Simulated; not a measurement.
{"formula": "Y3Al2Sn2", "space_group": "Immm", "property": "Mössbauer parameters", "of": {"nucleus": "119Sn"}, "method": {"name": "r²SCAN", "program": "dft", "known_error": "In our tests its isomer shifts missed 27 measured ones by 0.12 mm/s on average, and its splittings were typically a quarter off, and too large for tin(II)."}, "notes": ["The parameters are for atoms at rest. Velocities are for the γ ray of 23.87 keV. The splitting has the sign of eQVzz, for the excited level's tabulated quadrupole moment Q of −132 mb (Stone, IAEA, INDC(NDS)-0833, 2021).", "The isomer shift is against CaSnO₃ or SnO₂, from the density at the nucleus by a straight line that is fitted to the measured shifts of 27 sites. How well it ranks similar crystals hasn't been tested.", "Spin–orbit coupling is left out, which can move the gradients at and beside Sn. In our tests it moved some heavy elements' by next to nothing, and Bi's in Bi₂Se₃ by over half.", "Where the asymmetry is near 1, the signs and Vzz's axis say little."], "structure": {"cell": {"a": 4.25, "b": 4.374, "c": 19.123}, "sites": [["Y", "2a", 0, 0, 0], ["Y", "4j", 0.5, 0, 0.1848], ["Al", "4i", 0, 0, 0.4355], ["Sn", "4j", 0.5, 0, 0.3501]], "relaxed_in": "r²SCAN", "starting_structure": "a calculated one from the Alexandria database"}, "values": {"sites": {"Sn": {"isomer_shift_mm_per_s": 1.76, "quadrupole_splitting_mm_per_s": -0.64, "Vzz_1e21_V_per_m2": 6.71, "asymmetry": 0.97, "Vzz_axis": "along c"}}}, "ground_state": {"method": "r²SCAN", "program": "dft", "energy_above_hull_meV_per_atom": 58, "magnetic_order": "none"}, "notes_on_the_results": {"notes": ["By Löwdin's projections, Sn's valence shell holds 1.25 s and 3.13 p electrons, of which the p orbital along the axis of Vzz holds 1.02 electrons, and the two across it 1.05 each on average. These counts move charge from anions to cations, so they compare only between sites with like neighbours, and to about 0.03 electron. In our tests an imbalance of under 0.2 electron followed the gradient poorly. In a few test crystals an s electron was worth about +3.6 mm/s of shift, and a p electron −0.4."]}, "run_times": {"this_property": ["r²SCAN single point with electric field gradients, 2 runs (7 atoms): 7 s (1,125 k-points) and 13 s (2,352 k-points) on 16 vCPUs (AMD EPYC).", "r²SCAN single point (7 atoms, 512 k-points): 20 s on 4 vCPUs (AMD EPYC).", "Together these used 6.7 vCPU-minutes."]}}